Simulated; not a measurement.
{"formula": "CaLa2ZrO6", "space_group": "R3", "property": "band gap", "method": {"name": "HSE06, without phonons or spin–orbit coupling, but for the values that name the coupling", "program": "dft", "known_error": "In our tests on crystals other than halides to which it gave 4 to 6 eV, HSE06 missed 14 measured band gaps by 0.4 eV on average, nearly always too narrow, and 28 edges of absorption by as much, either way."}, "notes": ["HSE06's band edges were sought on its k-mesh, at points where the ground state's bands lie at or near their edges, and where its own levels pointed to a narrower gap. So a place that symmetry doesn't fix is usually taken from those bands, and is only rough.", "Coordinates of k are in the reciprocal axes of the conventional cell."], "values": {"band_gap_eV": 5.97, "gap_type": "indirect", "valence_top_at": "near k = (0.49, −0.43, 0.34)", "conduction_bottom_at": "Γ", "least_direct_gap_eV": 6.13, "least_direct_gap_at": "Γ", "band_gap_with_spin_orbit_eV": 5.96}, "structure": {"cell": {"a": 5.931, "c": 14.764}, "sites": [["Ca", "3a", 0, 0, 0], ["La", "3a", 0, 0, 0.2303], ["La", "3a", 0, 0, 0.7289], ["Zr", "3a", 0, 0, 0.5032], ["O", "9b", 0.0011, 0.3946, 0.7703], ["O", "9b", 0.0302, 0.7411, 0.5982]], "relaxed_in": "r²SCAN", "starting_structure": "a calculated one from the Alexandria database"}, "ground_state": {"method": "r²SCAN", "program": "dft", "energy_above_hull_meV_per_atom": 23, "band_gap_eV": 4.96, "magnetic_order": "none"}, "notes_on_the_results": {"notes": ["The gap with spin–orbit coupling is HSE06's, less the 0.01 eV that the coupling takes from the gap in r²SCAN on this structure."]}, "run_times": {"this_property": ["HSE06 single point with band energies (10 atoms, 50 k-points, bands at 5 k-points): 15 s on 16 vCPUs (Intel Xeon).", "r²SCAN+SOC single point with band energies (10 atoms, 4×4×4 k-mesh, with a search for the band edges over many further k-points): 32 s on 16 vCPUs (Intel Xeon).", "Together these used 13 vCPU-minutes.", "Of these, the runs added for a study of the band edges with spin–orbit coupling (methods run: r²SCAN+SOC) used 8.5 vCPU-minutes.", "A calculation may also rest on runs that weren't added for it."]}}